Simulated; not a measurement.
{"formula": "NaSr2YF8", "space_group": "I-4m2", "property": "refractive index and optical absorption", "method": {"name": "r²SCAN by independent particles, moved to HSE06's gap, without excitons, local fields, phonons or spin–orbit coupling", "program": "dft", "known_error": "In our tests on 54 crystals with direct gaps over 1.2 eV, it missed the refractive index measured below the gap by 3% on average, while Abbe numbers were about a quarter too high, and absorption near the edge was often only half the measured."}, "notes": ["The onsets rest on HSE06's gap, which is too narrow in such halides, and leave out excitons, which lower a real edge and so take back part of that error. In our tests on five, that gap lay from 1.5 eV under the measured edge of absorption to 0.3 above it.", "The remaining notes are on the crystal's structure and ground state.", "The gap of a halide in r²SCAN is typically 25 to 35% too narrow, by our tests."], "structure": {"cell": {"a": 5.613, "c": 11.229}, "sites": [["Na", "2a", 0, 0, 0], ["Sr", "2b", 0, 0, 0.5], ["Sr", "2c", 0, 0.5, 0.25], ["Y", "2d", 0, 0.5, 0.75], ["F", "16j", 0.2363, 0.2641, 0.6316]], "relaxed_in": "r²SCAN", "starting_structure": "a calculated one from the Alexandria database"}, "values": {"refractive_index_at_long_wavelengths": 1.46, "electronic_permittivity": 2.12, "refractive_index_at_589_nm": 1.46, "birefringence_at_long_wavelengths": 0.002, "birefringence_at_589_nm": 0.002, "abbe_number": 100, "onset_of_direct_absorption_at_1_per_μm_eV": 9.35, "onset_above_band_gap_eV": 0.37, "onset_of_direct_absorption_at_10_per_μm_eV": 9.87, "direct_absorption_at_589_nm_per_μm": 0, "efficiency_of_an_ideal_solar_cell_0.5_μm_thick_by_direct_absorption_percent": 0.0}, "ground_state": {"method": "r²SCAN", "program": "dft", "energy_above_hull_meV_per_atom": 21, "magnetic_order": "none"}, "notes_on_the_results": {"notes": ["Every transition is moved up by 1.41 eV, which makes the least direct gap 9.01 eV, as in HSE06. The band gap in HSE06 is 8.98 eV, and without phonons nothing is absorbed between the two.", "The transition across r²SCAN's least direct gap, at Γ, is forbidden or nearly so: its Kane energy 2|p|²/m is under 0.01 eV. The first transition at that point whose mean Kane energy is 1 eV or more lies 0.34 eV higher.", "Direct absorption that is under 1 per μm, but can still matter in a thick piece, begins at the least direct gap of 9.01 eV.", "The polarisations' onsets lie close together: their spread, from where one reaches 1 per μm to where all do, is 0.03 eV.", "Up to 16 eV, the mean ε₂, smoothed by 0.1 eV, has peaks of 1.9 at 11.5 eV and 2.9 at 13.1 eV."]}, "run_times": {"this_property": ["HSE06 single point with band energies (12 atoms, 32 k-points, bands at 3 k-points): 25 s on 16 vCPUs (Intel Xeon).", "r²SCAN single point with independent-particle optics (12 atoms, 5×5×5 k-mesh, 109 bands, k·p interpolation between the k-points): 1.8 min on 4 vCPUs (Intel Xeon).", "r²SCAN single point with independent-particle optics (12 atoms, 5×5×5 k-mesh, 1 k-point for the optics, 46 empty bands): 41 s on 4 vCPUs (Intel Xeon).", "Together these used 16 vCPU-minutes."]}}